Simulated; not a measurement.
{"formula": "MnAm(SeO3)2Cl", "space_group": "P-1", "property": "electric field gradients and quadrupole couplings", "method": {"name": "r²SCAN+U (U = 1.7 eV on Mn)", "program": "dft", "known_error": "In our tests on 74 crystals, none a known magnet or with a U, 83 quadrupole couplings lay typically 10% from the measured ones, but small ones can be far off, and in four salts with nearly degenerate d orbitals Fe's Mössbauer splittings were mostly 1.6 to 3 times too large."}, "notes": ["The gradients are for atoms at rest. Vzz is the tensor's principal value of largest size. A coupling is the size of eQVzz/h, for the isotope's tabulated quadrupole moment Q (Stone, IAEA, INDC(NDS)-0833, 2021). A site's number counts its element's sites in the structure's order.", "Spin–orbit coupling is left out, which can move the gradients at and beside Am. In our tests it moved some heavy elements' by next to nothing, and Bi's in Bi₂Se₃ by over half.", "The gradients are those of the magnetic state, whose order, uneven filling of the orbitals or slight distortion can give a site a gradient or an asymmetry that the structure's symmetry forbids. Where it makes a site's atoms differ, the largest is given. An NQR line leaves out the hyperfine field of that order, which would split it.", "The remaining notes are on the crystal's structure and ground state.", "Nearly all the compounds of Am from which the hull is built are copies of like elements' compounds, so a missing competing phase is likelier than usual.", "A partly filled 5f shell has several states in r²SCAN, and a calculation can end in one that is up to 0.1 eV per atom above the lowest, with another gap and another ranking of the magnetic orders. In our tests against measurement, r²SCAN bound trivalent americium too weakly, by about 0.8 eV for each Am atom, and tetravalent by 0.4. So it can make americium divalent where it really isn't.", "The ground state's moments on americium are the spins alone, without the orbital moments that spin–orbit coupling brings. In trivalent americium, the usual kind, the orbital moment cancels the spin, so americium may really have no moment.", "r²SCAN puts the filled 5f levels of americium too high and the empty ones too low, so the real gap may be much wider than r²SCAN's, as it was by 1.5 to 2 eV in our tests of three dioxides.", "With spin–orbit coupling a gap in r²SCAN+U is usually too narrow, so it needn't be nearer the real one than the gap without.", "r²SCAN+U can choose the wrong magnetic order, or give one to a crystal that really has none."], "caution": "Some of these results are doubtful; see the notes after them.", "structure": {"cell": {"a": 7.069, "b": 7.266, "c": 8.145, "alpha": 86.53, "beta": 71.36, "gamma": 64.41}, "sites": [["Mn", "2i", 0.1968, 0.0948, 0.4774], ["Am", "2i", 0.1797, 0.1727, 0.9636], ["Se", "2i", 0.1748, 0.5244, 0.6757], ["Se", "2i", 0.2984, 0.7374, 0.181], ["Cl", "2i", 0.4334, 0.8532, 0.6647], ["O", "2i", 0.0825, 0.2737, 0.2795], ["O", "2i", 0.0996, 0.8868, 0.0922], ["O", "2i", 0.1135, 0.32, 0.6791], ["O", "2i", 0.1701, 0.8339, 0.3936], ["O", "2i", 0.1847, 0.5149, 0.8834], ["O", "2i", 0.4493, 0.8739, 0.1106]], "relaxed_in": "r²SCAN+U (U = 1.7 eV on Mn)", "starting_structure": "a guess, made by putting other elements into another crystal's structure, with its cell estimated from like compounds, by learned potentials and a fit to DFT's volumes"}, "values": {"sites": {"Mn": {"Vzz_1e21_V_per_m2": 4.12, "asymmetry": 0.84, "isotope": "55Mn", "quadrupole_coupling_size_MHz": 32.9, "highest_NQR_line_MHz": 8.93}, "Am": {"Vzz_1e21_V_per_m2": null}, "Se1": {"Vzz_1e21_V_per_m2": -36.2, "asymmetry": 0.03}, "Se2": {"Vzz_1e21_V_per_m2": -36.4, "asymmetry": 0.06}, "Cl": {"Vzz_1e21_V_per_m2": -1.95, "asymmetry": 0.98, "isotope": "35Cl", "quadrupole_coupling_size_MHz": 3.84, "highest_NQR_line_MHz": 2.21}, "O1": {"Vzz_1e21_V_per_m2": 13.1, "asymmetry": 0.31, "isotope": "17O", "quadrupole_coupling_size_MHz": 8.11, "highest_NQR_line_MHz": 2.39}, "O2": {"Vzz_1e21_V_per_m2": 13.3, "asymmetry": 0.2, "isotope": "17O", "quadrupole_coupling_size_MHz": 8.24, "highest_NQR_line_MHz": 2.45}, "O3": {"Vzz_1e21_V_per_m2": 12.9, "asymmetry": 0.24, "isotope": "17O", "quadrupole_coupling_size_MHz": 7.97, "highest_NQR_line_MHz": 2.36}, "O4": {"Vzz_1e21_V_per_m2": 13.5, "asymmetry": 0.33, "isotope": "17O", "quadrupole_coupling_size_MHz": 8.36, "highest_NQR_line_MHz": 2.46}, "O5": {"Vzz_1e21_V_per_m2": 13.5, "asymmetry": 0.29, "isotope": "17O", "quadrupole_coupling_size_MHz": 8.39, "highest_NQR_line_MHz": 2.48}, "O6": {"Vzz_1e21_V_per_m2": 13.6, "asymmetry": 0.09, "isotope": "17O", "quadrupole_coupling_size_MHz": 8.42, "highest_NQR_line_MHz": 2.52}}}, "ground_state": {"method": "r²SCAN+U", "program": "dft", "energy_above_hull_meV_per_atom": 0, "magnetic_order": "ferromagnetic", "kind_of_order_is_decided_in_this_method": false}, "notes_on_the_results": {"notes": ["In 10²¹ V/m², Vzz comes out as −15.4 (asymmetry 0.72) at Am. That isn't given as a value, since the f shell may be partly filled, and this calculation can't be relied on for which of its orbitals are filled.", "By Löwdin's projections, Cl's p orbital along the axis of Vzz holds 1.89 electrons, and the two across it 1.86 each on average. These counts move charge from anions to cations, so they compare only between sites with like neighbours, and to about 0.03 electron. In our tests an imbalance of under 0.2 electron followed the gradient poorly.", "Where the asymmetry is near 1, Vzz's sign and axis say little.", "The remaining notes are on the crystal's structure and ground state.", "The magnetic order is undecided, since the lowest states are too close to rank with confidence.", "The gap depends on the order: in r²SCAN+U and on the same k-points, another state, with opposed spins and no net moment, has a gap that is 0.09 eV wider."]}, "run_times": {"this_property": ["r²SCAN+U single point with electric field gradients (22 atoms, 120 k-points, spin-polarised): 2.1 min on 16 vCPUs (Intel Xeon).", "r²SCAN+U single point (22 atoms, 120 k-points, spin-polarised): 3.3 min on 16 vCPUs (Intel Xeon).", "Together these used 86 vCPU-minutes."]}}